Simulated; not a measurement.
{"formula": "BaAu8Zn4", "space_group": "I4/mmm", "property": "Bader charges", "method": {"name": "r²SCAN, with Bader's analysis of the density", "program": "our DFT code", "known_error": "In our tests on over 100 crystals, our DFT code's and VASP's mean charges of an element differed by 0.01 e in the median, and by about 0.3 e at most, in perchlorates, where our DFT code's match a calculation with all the electrons."}, "notes": ["Sites are numbered by element in the order of the structure's list, and are given only where an element's atoms differ by 0.05 e or more.", "A Bader charge is not an oxidation state: in a salt it's usually smaller, and in an alloy it also counts how the atoms share the space.", "Our own script averages the atoms' charges, and gives any maximum of the density on a bond between two like atoms of a non-metal or metalloid to those atoms.", "Electrons between the atoms, as in an electride, count as an atom's unless the density has a maximum there.", "The values leave out spin–orbit coupling."], "values": {"mean_charges_e": {"Ba": 1.32, "Au": -0.43, "Zn": 0.52}, "charges_of_unlike_sites_e": {"Au1": -0.38, "Au2": -0.47}, "mean_basin_volumes_Å3": {"Ba": 22.1, "Au": 20.8, "Zn": 12.2}}, "structure": {"cell": {"a": 9.356, "c": 5.415}, "sites": [["Ba", "2a", 0, 0, 0], ["Au", "8i", 0.342, 0, 0], ["Au", "8j", 0.2749, 0.5, 0], ["Zn", "8f", 0.25, 0.25, 0.25]], "relaxed_in": "r²SCAN", "starting_structure": "a calculated one from the Alexandria database"}, "ground_state": {"method": "r²SCAN", "program": "our DFT code", "energy_above_hull_meV_per_atom": 57, "magnetic_order": "none"}, "run_times": {"this_property": ["Our DFT code, r²SCAN single point with Bader charges (13 atoms, 360 k-points): 32 s on 4 vCPUs (AMD EPYC)."]}}